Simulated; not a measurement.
{"title": "Selective deposition: Hf(NMe₂)₄ [tetrakis(dimethylamido)hafnium] on a layer of the inhibitor acetone on bare W(110)", "layer": {"each_molecule_binds_by": "acetone → C₃H₅O* + ½ H₂", "molecules_in_the_full_cell": 7, "molecules_per_nm2": 4.7, "note": "The layer is taken as given here, whether or not it would form and last at a process's temperature."}, "notation": "A star marks what is bound to the surface, and an inhibitor's group is written as its formula in square brackets.", "series": [{"series": "Selective deposition: Hf(NMe₂)₄ [tetrakis(dimethylamido)hafnium] on a layer of acetone on each surface", "what_changes": "the surface"}, {"series": "Selective deposition: each precursor on a layer of acetone on bare W(110)", "what_changes": "the precursor"}, {"series": "Selective deposition: Hf(NMe₂)₄ [tetrakis(dimethylamido)hafnium] on a layer of each inhibitor on bare W(110)", "what_changes": "the inhibitor"}], "method": {"slab": "The slab was cut from the bulk crystal, with 4 atomic layers. The lowest 2 are held at the bulk's places. Its pattern was then repeated in a wider cell. Learned potentials proposed the layer's packing. For this record DFT relaxed all but the 42 held atoms of the slab's 147 (W₈₄C₂₁H₃₅O₇), in a periodic cell of 12.94 by 12.94 Å at 118° (1.48 nm²) that is 30 Å high. Those atoms and that height are the full layer's.", "dft": "Plane-wave PAW DFT, with a cutoff of 540 eV (around which the plane waves fade out), a 2×2 mesh of k-points shifted from Γ by 0.5 and 0.5 of a step, Gaussian smearing of 0.2 eV and a dipole correction. Each gas is one molecule in a box, at the same cutoff. Structures were converged on r²SCAN+rVV10's own forces, to 0.05 eV/Å, or at worst 0.1, unless a doubt says otherwise, by our optimiser, in which a learned potential only chooses the next point. Each energy is then a single point with a search for lower electronic states, magnetic ones included. The values in optB88-vdW and rev-vdW-DF2 are such single points on r²SCAN+rVV10's structures, and not those methods' own minima or saddles.", "search": "The structures were proposed by the potential PET-MAD (PET-MAD-S 1.6, learned from r²SCAN without spin), with D3(BJ) added. For binding, the whole precursor was dropped on the layer from up to 30 starts, and the lowest were briefly annealed with the layer. A reaction's own start counts as bound too, unless the potential's way in to it has a hump that would hinder it. A lower start behind such a hump is noted, or listed as a reaction if it binds by over 1.8 eV. Each search's energies count from the lowest, in DFT, of a few forms of the layer alone, among them any lower one that it had itself made. These reactions were searched, unless a note says otherwise: the sort that is fastest on the clean face and up to two others, at the roomiest places that the layer leaves, and the likeliest of a few sorts of attack on the inhibitor. For each, the precursor was lowered into the layer from up to 30 starts, held with its bonds half made, and annealed. The lowest structures were climbed to saddles, or scanned along those bonds. Where the top was low, the precursor was also drawn back out by stages, to look for a higher point on its way in. DFT then converged the best path's top and its products, but didn't follow the path between them. A saddle has a negative curvature in DFT along the reacting bonds, and may have soft unstable motions besides. Where none was reached, the top is a structure that springs held, without the springs' energy, which can lie above or below the true saddle. Where the way in has a top too, the values are for the one whose free energy at 500 K is estimated to be higher, and each rate takes whichever is higher by its own method and temperature. A second learned potential also annealed some of the best structures, and its structure is used where DFT found that clearly lower. A lower pose or path, or another reaction altogether, may exist.", "states": "All of these are r²SCAN+rVV10's, unless a key names another method. An atom's number is its place in the cell, and a bonded neighbour is any atom within about 1.3 times the sum of the covalent radii, which at a saddle can be a mere contact. Energies count from the surface before the step, with any arriving gas far away. Atoms' moments are Hirshfeld's. The dipole is the whole cell's, and is positive where its positive end is on top. The room above a site is the mean distance to the inhibitors' nearest heavy atom from points 1.5, 3 and 4.5 Å above it, each counted up to 6 Å. Positions are those of the precursor and the atoms that hold it, with the vacuum along +z.", "rates": "Rates are by transition-state theory, from each named method's energies on r²SCAN+rVV10's structures, with a value for each temperature. The spread is the range of the methods' logarithms. rev-vdW-DF2 and optB88-vdW are close kin, so their agreement shows little. Gases are ideal, with their translation, rigid rotation, symmetry number and spin. Estimated vibrations come from a rule of ours, which turns a gas's rigid motions into soft vibrations and is fitted to calculated ones, so their prefactors are only typical ones. On 919 calculated states, most of them outside that fit, it misses the free energy's thermal part by 12% on average (about 13-fold in a rate at 280 °C), and by far more with bulky ligands, so it's shifted to match a like calculated state where there is one. For a bulky precursor that is bonded or reacting on an insulator's layer, that shift instead comes from fits of ours to how tightly its structure is held, made on about 4,000 calculated states. With each face left out in turn, they miss those states' thermal part by 5% on average (about threefold in a rate at 250 °C). They're less sure in the most crowded states, and at a top that is no saddle. On a conductor's layer the same fits are used, and are less sure, since they were made on insulators. They're corrected there by half of their mean miss on the clean face, for that precursor or else for others. Every site is taken to cover 0.2 nm², to match the calculated one, to ignore its neighbours and to trap each molecule that strikes it while it's empty. Desorption follows from that by detailed balance. “At once” marks a constant over kT/h, about 10¹³ s⁻¹, where this theory fails and no spread is given. A reaction's rate is how fast an unreacted site is converted for good, if that were its only reaction. A product can fall back until its by-product leaves, or until a further step uses it up, which is assumed to take a second. Only the time that a site spends unreacted is counted, so a rate can exceed that step's. An H atom that splits off an arriving molecule on a metal is assumed not to return. The rate includes the wait for a molecule, so it can't exceed the collisions, and methods that all reach that limit may still differ on the barrier. Tunnelling, other conformers and a weakly bound molecule's free gliding are left out, so the spread isn't the whole error. These are single steps on an ideal face, and not rates of growth."}, "known_errors": ["This method's transition states missed our check against measurements: r²SCAN+rVV10 put 18 of 19, mostly of small molecules on silicon and metals, lower against the gas than experiments do, and was off by 0.38 eV on average (76% of their mean size, or 3.7 decades in a rate at 250 °C), and rev-vdW-DF2 by 0.30 eV (59%). A second check judged r²SCAN+rVV10's mean errors by pass marks that we fixed beforehand. Its measurements are mostly of small molecules, and its desorptions mostly of weakly bound ones, near 200 K. The 55 free-energy barriers to desorption from metals were 22% off, mostly too high, which passes, but is no better than guessing one value for all (rev-vdW-DF2 was 30% off, mostly too low, and misses). Without Au and Ag r²SCAN+rVV10's error is 32%, which would miss. The 31 on bare oxides and graphite were 18% off, which passes (rev-vdW-DF2 was 29% off, and misses). The 20 prefactors of desorption were 1.5 decades off, mostly too high, which only just passes, but is no better than guessing one value for all. The 16 free-energy barriers to a first reaction on metals were 26% off, mostly too low, which misses (rev-vdW-DF2 was 26% off, mostly too low, and misses). The 14 free-energy barriers to a layer's decomposition on metals were 51% off, mostly too high, which misses, and is no better than guessing one value for all (rev-vdW-DF2 was 50% off, and misses). The worst was four times too high, in a perfect layer that left its fragments no free site, and 3 more layers gave no value. The 10 chances that a precursor reacts at a collision were 4.2 decades off, too high in 8, which misses, and is no better than guessing one value for all (rev-vdW-DF2 was 4.0 decades off, too high in 8, and misses). About half of those references are our estimates from the dose that saturates a face, whereas the calculation is for its best site. The 12 chances that H₂ or CH₄ reacts at a collision with a metal were 1.6 decades off, too high in 12, which passes (rev-vdW-DF2 was 1.0 decades off, too high in 10, and passes). The 43 full layers' densities were 27% off, which misses. On metals the outcome was right for 42 of 43 molecules that react on heating, and 18 of 27 that leave whole, which misses. Another 5 of its slowest cases hadn't ended. No rate was checked for a precursor of Mo, Ru or Hf, on a native oxide, or for any precursor on a layer.", "The layer is one packing in a small periodic cell, on an ideal slab, and a missing molecule repeats in every cell. A real layer has a range of gaps, and boundaries and dirt, and can spread aside to make room. A co-reactant can also change it, as by hydrolysing a silane's remaining ligands. So these numbers don't say whether a real film grows. No barrier in a layer has been checked against a measurement.", "Forty cases on layers were searched again, from another seed and with twice the effort. In r²SCAN+rVV10, 76 bound states moved by 0.06 eV on average (5% of the binding), and three were lower by 0.2 to 0.9 eV. 126 reactions' tops moved by 0.15 eV (13% of their mean distance from the gas's level): 12 were lower by 0.2 to 1.3 eV, and 14 higher by 0.2 to 1.0. So the fastest rate at 250 °C moved over a hundredfold on 17 of 75 faces. Both searches share their potentials and their rules for sites, and can miss the same path.", "Outside the rates, energies are electronic ones, extrapolated to no smearing, with no zero-point, thermal or entropy terms and no spin–orbit coupling. They hold for this slab and coverage, and the slab's size wasn't varied for this case.", "These are calculated steps on ideal slabs, and no forecast of whether or where a film grows, even where the methods agree. A rule that we built on such steps called 22 of 50 published cases of selective deposition rightly (44%), where always saying “no selectivity” gets 25."], "on_the_full_layer": {"the_layer_alone": {"room_above_the_roomiest_site_Å": 2.2, "work_function_eV": 3.32, "dipole_e_Å": 1.42}, "binding": {"value": {"quantity": "adsorption energy of the whole precursor, which is negative where it binds", "eV": {"r²SCAN+rVV10": -0.8, "optB88-vdW": -0.96, "rev-vdW-DF2": -0.66}, "agreement": "The slab's 3 methods with dispersion agree on the sign, and span 0.30 eV, or 37% of r²SCAN+rVV10's value."}, "held_by": "no bond or hydrogen bond, going by distances", "shortest_distances_Å": {"its Hf to an inhibitor's H": 3.26}, "height_of_its_Hf_above_the_undisturbed_layer's_highest_heavy_atom_Å": 2.7, "bader_charge_of_the_bound_molecule_e": 0.01}, "reactions": [{"sort": "scission of one of its C–H bonds", "equation": "Hf(NMe₂)₄ → C₈H₂₃HfN₄* + H*, by C–H scission", "outcome": "DFT converged a saddle. On the way in between the inhibitors, the potential found no hump that lay above both its own top of the reaction and a level 1.1 eV under the gas.", "doubts": ["Some of these results are doubtful; see the notes after them."], "values": [{"quantity": "energy of the saddle, from the layer and the gas apart", "eV": {"r²SCAN+rVV10": 1.12, "optB88-vdW": 1.03, "rev-vdW-DF2": 1.28}, "agreement": "The slab's 3 methods with dispersion agree on the sign, and span 0.25 eV, or 22% of r²SCAN+rVV10's value."}, {"quantity": "barrier, from the bound precursor to the saddle", "eV": {"r²SCAN+rVV10": 1.92, "optB88-vdW": 1.98, "rev-vdW-DF2": 1.94}, "agreement": "The slab's 3 methods with dispersion span 0.06 eV, or 3% of r²SCAN+rVV10's value."}, {"quantity": "that top less the same reaction's on the clean face, each from its own reactants apart, in its own cell and at its own best site, which needn't be the same one", "eV": {"r²SCAN+rVV10": 4.74, "optB88-vdW": 3.95, "rev-vdW-DF2": 4.32}, "agreement": "The slab's 3 methods with dispersion agree on the sign, and span 0.79 eV, or 17% of r²SCAN+rVV10's value."}, {"quantity": "reaction energy with all the products on the surface, from the layer and the gas apart", "eV": {"r²SCAN+rVV10": 0.17, "optB88-vdW": 0.1, "rev-vdW-DF2": 0.38}, "agreement": "The slab's 3 methods with dispersion agree on the sign, and span 0.28 eV, or 165% of r²SCAN+rVV10's value."}], "states": [{"state": "the reaction's top", "energy_eV": 1.12, "lengths_Å": {"C149–H152": 1.8, "H152–W70": 2.04, "C149–W70": 3.7}, "height_of_its_Hf_above_the_undisturbed_layer's_highest_heavy_atom_Å": 1.8, "bonded_neighbours_Å": {"W70": "H152 2.04, C121 2.47, 10 W at 2.69 to 3.22", "C149": "H154 1.07, H153 1.08, N150 1.36", "H152": "W70 2.04"}, "bader_charges_e": {"W70": 0.35, "C149": 0.46, "H152": -0.27}, "work_function_eV": 2.7, "dipole_e_Å": 1.93}, {"state": "the products on the surface", "energy_eV": 0.17, "lengths_Å": {"C149–H152": 4.41, "H152–W70": 1.87, "C149–W70": 5.07}, "height_of_its_Hf_above_the_undisturbed_layer's_highest_heavy_atom_Å": 2.5, "bonded_neighbours_Å": {"W70": "H152 1.87, C121 2.42, 10 W at 2.68 to 3.16", "C149": "H154 1.08, H153 1.09, N150 1.35", "H152": "W70 1.87, W79 1.98, W75 2.07"}, "bader_charges_e": {"W70": 0.4, "C149": 0.44, "H152": -0.48}, "moments_muB": {"cell": 0.76, "W70": 0.0, "C149": 0.4, "H152": 0.0}, "work_function_eV": 2.74, "dipole_e_Å": 1.9}], "positions_Å": {"the reaction's top": "W70 4.66 7.61 12.79; Hf148 4.63 6.23 18.77; C149 5.77 8.08 16.29; N150 4.86 7.66 17.21; C151 4.00 8.70 17.78; H152 5.56 8.24 14.51; H153 6.07 9.12 16.32; H154 6.54 7.37 16.05; H155 4.59 9.53 18.19; H156 3.40 8.30 18.61; H157 3.29 9.10 17.06; C158 2.56 4.57 20.15; N159 2.74 5.74 19.31; C160 1.46 6.34 18.99; H161 2.05 4.83 21.09; H162 1.95 3.80 19.65; H163 3.52 4.11 20.41; H164 1.56 7.15 18.27; H165 0.97 6.75 19.89; H166 0.77 5.61 18.56; C167 6.89 4.13 19.46; N168 5.68 4.50 18.76; C169 5.11 3.38 18.04; H170 7.30 4.98 20.00; H171 7.66 3.77 18.76; H172 6.71 3.32 20.18; H173 4.80 2.57 18.73; H174 4.24 3.68 17.46; H175 5.83 2.94 17.34; C176 4.96 7.47 21.66; N177 5.45 7.22 20.32; C178 6.74 7.82 20.08; H179 5.64 7.07 22.42; H180 4.85 8.55 21.85; H181 3.98 7.01 21.80; H182 7.09 7.60 19.06; H183 6.71 8.92 20.18; H184 7.50 7.44 20.77"}, "notes_on_the_results": {"doubts": ["Its saddle wasn't followed down to the reactants and the products.", "Its product has a HfC₈H₂₃N₄ with no bond to the face or the layer. Whether that would stay wasn't calculated."]}}, {"sort": "scission of its Hf–NMe₂ bond", "equation": "Hf(NMe₂)₄ → Hf(NMe₂)₃* + NMe₂*"}, {"sort": "an attack at the O that anchors the inhibitor, with a ligand going to the face's W", "equation": "[C₃H₅O]* + Hf(NMe₂)₄ → NMe₂* + [C₃H₅O]Hf(NMe₂)₃"}], "rates": {"celsius": [150, 250, 350], "gas_pressure_Pa": 10, "log10_collisions_with_a_site_per_second": [4.1, 4.1, 4.0], "the_whole_molecule": {"vibrations": "estimated", "entropy_of_adsorption_J_per_mol_K_at_250_C_and_1_bar": -215, "desorption": {"log10_prefactor_per_second_at_250_C": 19.1, "arrhenius_activation_energy_eV_at_250_C": {"r²SCAN+rVV10": 0.69, "optB88-vdW": 0.84}, "log10_rate_constant_per_second": {"r²SCAN+rVV10": [10.8, 12.4, "at once"], "rev-vdW-DF2": [12.6, "at once", "at once"], "optB88-vdW": [9.0, 11.0, 12.3], "spread": [3.6, null, null]}}, "log10_share_of_sites_taken_if_it_did_not_react": {"r²SCAN+rVV10": [-6.7, -8.3, -9.4], "rev-vdW-DF2": [-8.5, -9.8, -10.6], "optB88-vdW": [-4.9, -6.9, -8.2], "spread": [3.6, 2.9, 2.4]}}, "reactions": [{"equation": "Hf(NMe₂)₄ → C₈H₂₃HfN₄* + H*, by C–H scission", "note": "By r²SCAN+rVV10 at 250 °C its H could return within a second, so its rate holds only if that H is carried off.", "vibrations": "estimated", "over_its_transition_state_from_the_bound_molecule": {"log10_prefactor_per_second_at_250_C": 11.4, "arrhenius_activation_energy_eV_at_250_C": {"r²SCAN+rVV10": 1.73, "rev-vdW-DF2": 1.74, "optB88-vdW": 1.79}, "log10_rate_constant_per_second": {"r²SCAN+rVV10": [-9.2, -5.3, -2.6], "rev-vdW-DF2": [-9.4, -5.4, -2.7], "optB88-vdW": [-9.9, -5.9, -3.1], "spread": [0.7, 0.6, 0.5]}}, "log10_reverse_rate_constant_per_second": {"r²SCAN+rVV10": [0.2, 2.5, 4.0], "rev-vdW-DF2": [0.8, 2.9, 4.4], "optB88-vdW": [0.6, 2.8, 4.2], "spread": [0.6, 0.4, 0.4]}, "log10_chance_that_a_colliding_molecule_reacts_before_it_leaves": {"r²SCAN+rVV10": [-20.0, -17.7, -16.1], "rev-vdW-DF2": [-22.0, -19.3, -17.4], "optB88-vdW": [-18.9, -16.8, -15.3], "spread": [3.1, 2.5, 2.1]}, "log10_rate_per_site_per_second_if_it_were_the_only_reaction": {"r²SCAN+rVV10": [-15.9, -13.6, -12.0], "rev-vdW-DF2": [-17.9, -15.2, -13.4], "optB88-vdW": [-14.8, -12.7, -11.3], "spread": [3.1, 2.5, 2.1]}}, {"equation": "Hf(NMe₂)₄ → Hf(NMe₂)₃* + NMe₂*"}, {"equation": "[C₃H₅O]* + Hf(NMe₂)₄ → NMe₂* + [C₃H₅O]Hf(NMe₂)₃, where the inhibitor's group is in square brackets", "vibrations": "estimated", "over_its_transition_state_from_the_bound_molecule": {"log10_prefactor_per_second_at_250_C": 9.6, "log10_rate_constant_per_second": {"r²SCAN+rVV10": [-11.1, -7.2, -4.5], "rev-vdW-DF2": [-12.7, -8.5, -5.6], "optB88-vdW": [-12.4, -8.2, -5.4], "spread": [1.6, 1.3, 1.1]}}, "log10_rate_per_site_per_second_if_it_were_the_only_reaction": {"r²SCAN+rVV10": [-17.8, -15.5, -13.9], "rev-vdW-DF2": [-21.2, -18.2, -16.2], "optB88-vdW": [-17.3, -15.1, -13.6], "spread": [3.9, 3.1, 2.6]}}]}}, "on_the_layer_with_one_molecule_missing": {"the_layer_alone": {"room_above_the_roomiest_site_Å": 3.8, "work_function_eV": 3.33, "dipole_e_Å": 1.41}, "binding": {"value": {"quantity": "adsorption energy of the whole precursor, which is negative where it binds", "eV": {"r²SCAN+rVV10": -0.95, "optB88-vdW": -1.1, "rev-vdW-DF2": -0.79}, "agreement": "The slab's 3 methods with dispersion agree on the sign, and span 0.31 eV, or 33% of r²SCAN+rVV10's value."}, "held_by": "no bond or hydrogen bond, going by distances", "shortest_distances_Å": {"its H to the face's W": 2.73}, "height_of_its_Hf_above_the_undisturbed_layer's_highest_heavy_atom_Å": 2.8, "bader_charge_of_the_bound_molecule_e": -0.01}, "reactions": [{"sort": "scission of one of its C–H bonds", "equation": "Hf(NMe₂)₄ → C₈H₂₃HfN₄* + H*, by C–H scission", "outcome": "DFT converged a saddle, which in the learned potential leads from the whole precursor to the products. On the way in between the inhibitors, the potential found no hump that lay above both its own top of the reaction and a level 1.1 eV under the gas.", "values": [{"quantity": "energy of the saddle, from the layer and the gas apart", "eV": {"r²SCAN+rVV10": -0.16, "optB88-vdW": -0.23, "rev-vdW-DF2": 0.01}, "agreement": "The slab's 3 methods with dispersion lie on both sides of zero, and span 0.24 eV, or 150% of r²SCAN+rVV10's value."}, {"quantity": "barrier, from the bound precursor to the saddle", "eV": {"r²SCAN+rVV10": 0.79, "optB88-vdW": 0.87, "rev-vdW-DF2": 0.8}, "agreement": "The slab's 3 methods with dispersion span 0.08 eV, or 10% of r²SCAN+rVV10's value."}, {"quantity": "that top less the same reaction's on the clean face, each from its own reactants apart, in its own cell and at its own best site, which needn't be the same one", "eV": {"r²SCAN+rVV10": 3.46, "optB88-vdW": 2.69, "rev-vdW-DF2": 3.05}, "agreement": "The slab's 3 methods with dispersion agree on the sign, and span 0.77 eV, or 22% of r²SCAN+rVV10's value."}, {"quantity": "reaction energy with all the products on the surface, from the layer and the gas apart", "eV": {"r²SCAN+rVV10": -0.79, "optB88-vdW": -0.79, "rev-vdW-DF2": -0.53}, "agreement": "The slab's 3 methods with dispersion agree on the sign, and span 0.26 eV, or 33% of r²SCAN+rVV10's value."}], "states": [{"state": "the reaction's top", "energy_eV": -0.16, "lengths_Å": {"C169–H175": 1.64, "H175–W66": 1.82, "C169–W66": 2.6}, "height_of_its_Hf_above_the_undisturbed_layer's_highest_heavy_atom_Å": 2.1, "bonded_neighbours_Å": {"W66": "H175 1.82, C169 2.60, 10 W at 2.70 to 3.18", "C169": "H173 1.09, H174 1.10, N168 1.41, W66 2.60", "H175": "W66 1.82, W82 2.15"}, "bader_charges_e": {"W66": 0.27, "C169": 0.24, "H175": -0.24}, "work_function_eV": 2.97, "dipole_e_Å": 1.71}, {"state": "the products on the surface", "energy_eV": -0.79, "lengths_Å": {"C169–H175": 2.48, "H175–W66": 2.0, "C169–W66": 2.36}, "height_of_its_Hf_above_the_undisturbed_layer's_highest_heavy_atom_Å": 1.9, "bonded_neighbours_Å": {"W66": "H175 2.00, C169 2.36, 10 W at 2.68 to 3.25", "C169": "H174 1.10, H173 1.10, N168 1.46, W66 2.36", "H175": "W82 1.87, W66 2.00, W65 2.00"}, "bader_charges_e": {"W66": 0.44, "C169": 0.03, "H175": -0.47}, "work_function_eV": 3.33, "dipole_e_Å": 1.41}], "positions_Å": {"the reaction's top": "W66 -0.54 8.19 12.76; W82 -0.43 5.49 12.69; Hf139 -0.27 7.36 18.19; C140 0.55 5.32 20.01; N141 -0.01 5.41 18.67; C142 -0.27 4.12 18.10; H143 1.51 4.79 20.01; H144 -0.12 4.79 20.70; H145 0.73 6.31 20.44; H146 -1.01 3.56 18.70; H147 -0.66 4.22 17.09; H148 0.64 3.50 18.06; C149 1.39 9.74 17.82; N150 1.49 8.35 18.23; C151 2.85 7.96 18.52; H152 0.36 10.00 17.56; H153 2.00 9.95 16.93; H154 1.71 10.43 18.62; H155 2.89 6.91 18.82; H156 3.50 8.08 17.64; H157 3.28 8.56 19.33; C158 -1.48 9.50 20.16; N159 -1.51 8.18 19.58; C160 -2.63 7.40 20.07; H161 -0.62 10.07 19.79; H162 -2.39 10.07 19.92; H163 -1.40 9.46 21.26; H164 -2.63 6.40 19.63; H165 -3.59 7.87 19.83; H166 -2.59 7.28 21.17; C167 -2.43 8.62 16.41; N168 -1.21 7.82 16.38; C169 -0.32 8.18 15.34; H170 -2.27 9.60 16.87; H171 -3.21 8.10 16.98; H172 -2.79 8.79 15.39; H173 0.70 7.84 15.53; H174 -0.32 9.25 15.11; H175 -0.41 7.04 14.17"}}, {"sort": "scission of its Hf–NMe₂ bond", "equation": "Hf(NMe₂)₄ → Hf(NMe₂)₃* + NMe₂*"}, {"sort": "an attack at the O that anchors the inhibitor, with a ligand going to the face's W", "equation": "[C₃H₅O]* + Hf(NMe₂)₄ → NMe₂* + [C₃H₅O]Hf(NMe₂)₃*", "outcome": "DFT converged a saddle. On the way in between the inhibitors, the potential found no hump that lay above both its own top of the reaction and a level 1.1 eV under the gas.", "doubts": ["Some of these results are doubtful; see the notes after them."], "values": [{"quantity": "energy of the saddle, from the layer and the gas apart", "eV": {"r²SCAN+rVV10": 0.9, "optB88-vdW": 0.67, "rev-vdW-DF2": 1.06}, "agreement": "The slab's 3 methods with dispersion agree on the sign, and span 0.39 eV, or 43% of r²SCAN+rVV10's value."}, {"quantity": "barrier, from the bound precursor to the saddle", "eV": {"r²SCAN+rVV10": 1.85, "optB88-vdW": 1.77, "rev-vdW-DF2": 1.85}, "agreement": "The slab's 3 methods with dispersion span 0.08 eV, or 4% of r²SCAN+rVV10's value."}, {"quantity": "reaction energy with all the products on the surface, from the layer and the gas apart", "eV": {"r²SCAN+rVV10": -0.16, "optB88-vdW": -0.27, "rev-vdW-DF2": 0.04}, "agreement": "The slab's 3 methods with dispersion disagree on the sign, and span 0.31 eV, or 194% of r²SCAN+rVV10's value."}], "states": [{"state": "the reaction's top", "energy_eV": 0.9, "lengths_Å": {"Hf139–O97": 2.71, "Hf139–N141": 2.16, "N141–W78": 3.48}, "height_of_its_Hf_above_the_undisturbed_layer's_highest_heavy_atom_Å": 1.3, "bonded_neighbours_Å": {"W78": "10 W at 2.64 to 3.20", "O97": "C95 1.40, W74 2.08, Hf139 2.71", "Hf139": "N150 2.03, N159 2.05, N168 2.09, N141 2.16, C140 2.67, O97 2.71", "N141": "C142 1.45, C140 1.45, Hf139 2.16"}, "bader_charges_e": {"W78": 0.07, "O97": -1.17, "Hf139": 2.43, "N141": -1.21}, "work_function_eV": 3.6, "dipole_e_Å": 1.19}, {"state": "the products on the surface", "energy_eV": -0.16, "lengths_Å": {"Hf139–O97": 1.99, "Hf139–N141": 4.66, "N141–W78": 2.21}, "height_of_its_Hf_above_the_undisturbed_layer's_highest_heavy_atom_Å": 1.7, "bonded_neighbours_Å": {"W78": "N141 2.21, 10 W at 2.64 to 3.24", "O97": "C95 1.41, Hf139 1.99", "Hf139": "O97 1.99, N168 2.03, N159 2.03, N150 2.05", "N141": "C140 1.47, C142 1.47, W78 2.21, W83 2.29"}, "bader_charges_e": {"W78": 0.34, "O97": -1.22, "Hf139": 2.45, "N141": -1.17}, "work_function_eV": 3.08, "dipole_e_Å": 1.61}], "notes_on_the_results": {"doubts": ["Its saddle wasn't followed down to the reactants and the products."]}}], "rates": {"celsius": [150, 250, 350], "gas_pressure_Pa": 10, "log10_collisions_with_a_site_per_second": [4.1, 4.1, 4.0], "the_whole_molecule": {"vibrations": "estimated", "entropy_of_adsorption_J_per_mol_K_at_250_C_and_1_bar": -215, "desorption": {"log10_prefactor_per_second_at_250_C": 19.1, "arrhenius_activation_energy_eV_at_250_C": {"r²SCAN+rVV10": 0.84, "rev-vdW-DF2": 0.68, "optB88-vdW": 0.98}, "log10_rate_constant_per_second": {"r²SCAN+rVV10": [9.1, 11.0, 12.3], "rev-vdW-DF2": [11.0, 12.6, "at once"], "optB88-vdW": [7.4, 9.6, 11.1], "spread": [3.6, 3.0, null]}}, "log10_share_of_sites_taken_if_it_did_not_react": {"r²SCAN+rVV10": [-4.9, -6.9, -8.2], "rev-vdW-DF2": [-6.9, -8.5, -9.6], "optB88-vdW": [-3.2, -5.5, -7.1], "spread": [3.7, 3.0, 2.5]}}, "reactions": [{"equation": "Hf(NMe₂)₄ → C₈H₂₃HfN₄* + H*, by C–H scission", "note": "By r²SCAN+rVV10 at 150 °C its H could return within a second, so its rate holds only if that H is carried off.", "vibrations": "estimated", "over_its_transition_state_from_the_bound_molecule": {"log10_prefactor_per_second_at_250_C": 11.8, "arrhenius_activation_energy_eV_at_250_C": {"r²SCAN+rVV10": 0.6, "rev-vdW-DF2": 0.61, "optB88-vdW": 0.68}, "log10_rate_constant_per_second": {"r²SCAN+rVV10": [4.6, 6.0, 6.9], "rev-vdW-DF2": [4.5, 5.9, 6.8], "optB88-vdW": [3.7, 5.2, 6.3], "spread": [0.9, 0.8, 0.6]}}, "log10_reverse_rate_constant_per_second": {"r²SCAN+rVV10": [5.7, 7.2, 8.2], "rev-vdW-DF2": [6.8, 8.1, 9.0], "optB88-vdW": [6.5, 7.8, 8.8], "spread": [1.1, 0.9, 0.8]}, "log10_chance_that_a_colliding_molecule_reacts_before_it_leaves": {"r²SCAN+rVV10": [-4.5, -5.1, -5.4], "rev-vdW-DF2": [-6.5, -6.7, -6.8], "optB88-vdW": [-3.6, -4.4, -4.8], "spread": [2.9, 2.3, 2.0]}, "log10_rate_per_site_per_second_if_it_were_the_only_reaction": {"r²SCAN+rVV10": [-0.4, -1.0, -1.3], "rev-vdW-DF2": [-2.4, -2.6, -2.7], "optB88-vdW": [0.5, -0.3, -0.8], "spread": [2.9, 2.3, 1.9]}}, {"equation": "Hf(NMe₂)₄ → Hf(NMe₂)₃* + NMe₂*"}, {"equation": "[C₃H₅O]* + Hf(NMe₂)₄ → NMe₂* + [C₃H₅O]Hf(NMe₂)₃*, where the inhibitor's group is in square brackets", "note": "By r²SCAN+rVV10 at 250 °C its product mostly falls back, so its rate rests on the assumed further step, and would be higher if that is quicker.", "vibrations": "estimated", "over_its_transition_state_from_the_bound_molecule": {"log10_prefactor_per_second_at_250_C": 9.1, "log10_rate_constant_per_second": {"r²SCAN+rVV10": [-11.8, -7.8, -5.1], "rev-vdW-DF2": [-11.8, -7.8, -5.1], "optB88-vdW": [-10.8, -7.0, -4.4], "spread": [1.0, 0.8, 0.7]}}, "log10_rate_per_site_per_second_if_it_were_the_only_reaction": {"r²SCAN+rVV10": [-16.8, -15.6, -15.9], "rev-vdW-DF2": [-18.7, -17.5, -17.5], "optB88-vdW": [-14.2, -14.5, -15.0], "spread": [4.5, 3.0, 2.5]}}]}}, "run_times": ["annealing of the layer with the learned potential PET-MAD and D3(BJ), 2 runs (138 to 147 atoms): 359 to 402 s each on 16 vCPUs (AMD EPYC).", "search for the precursor's poses on the layer with the learned potential PET-MAD and D3(BJ), 2 runs (175 to 184 atoms): 1,242 to 1,325 s each on 16 vCPUs (AMD EPYC).", "search for the precursor's reaction in the layer with the learned potential PET-MAD and D3(BJ), 6 runs (175 to 184 atoms): 3,090 to 5,282 s each on 16 vCPUs (AMD EPYC).", "r²SCAN+rVV10 relaxation of a molecule in the DFT code, with the learned potential PET-MAD choosing the steps, 2 runs (37 atoms): 97 to 101 s each on 16 vCPUs (AMD EPYC).", "r²SCAN+rVV10 single point of a molecule in the DFT code, with a search for lower electronic states, 2 runs (37 atoms): 54 to 132 s each on 16 vCPUs (AMD EPYC, Intel Xeon).", "r²SCAN+rVV10 relaxation, with the learned potential PET-MAD choosing the steps, 18 runs (138 to 184 atoms): 125 to 2,059 s each on 16 vCPUs (AMD EPYC, Intel Xeon).", "anneals by molecular dynamics, and relaxations with a learned potential, and not DFT, 11 runs (175 to 184 atoms): 147 to 190 s each on one shared H100.", "r²SCAN+rVV10 single point, with a search for lower electronic states, 17 runs (138 to 184 atoms): 1,056 to 4,909 s each on 16 vCPUs (AMD EPYC, Intel Xeon).", "r²SCAN+rVV10 search for a saddle in the DFT code, with the learned potential PET-MAD choosing the steps, 8 runs (175 to 184 atoms): 472 to 4,158 s each on 16 vCPUs (AMD EPYC, Intel Xeon).", "r²SCAN+rVV10 relaxation, with the learned potential PET-MAD choosing the steps (184 atoms): 2,270 s on 32 vCPUs (Intel Xeon).", "r²SCAN+rVV10 single point, with a search for lower electronic states (184 atoms): 1,410 s on 32 vCPUs (Intel Xeon).", "r²SCAN+rVV10 held relaxation, with the learned potential PET-MAD choosing the steps (184 atoms): 748 s on 16 vCPUs (Intel Xeon).", "rev-vdW-DF2 single point, with a search for lower electronic states, 16 runs (138 to 184 atoms): 544 to 3,146 s each on 16 vCPUs (AMD EPYC, Intel Xeon).", "optB88-vdW single point, with a search for lower electronic states, 16 runs (138 to 184 atoms): 559 to 2,437 s each on 16 vCPUs (AMD EPYC, Intel Xeon).", "rev-vdW-DF2 single point of a molecule in the DFT code, with a search for lower electronic states, 2 runs (37 atoms): 31 to 40 s each on 16 vCPUs (AMD EPYC, Intel Xeon).", "optB88-vdW single point of a molecule in the DFT code, with a search for lower electronic states, 2 runs (37 atoms): 23 to 66 s each on 16 vCPUs (AMD EPYC, Intel Xeon).", "rev-vdW-DF2 single point, with a search for lower electronic states (184 atoms): 543 s on 32 vCPUs (AMD EPYC).", "optB88-vdW single point, with a search for lower electronic states (184 atoms): 467 s on 32 vCPUs (AMD EPYC)."]}